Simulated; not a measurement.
{"formula": "BaCeI2Br2", "space_group": "C2/c", "property": "magnetic ordering temperature, exchange couplings and magnons", "method": {"name": "r²SCAN+U (U = 1 eV on Ce) fit to collinear orders' energies, with a classical Monte Carlo", "program": "The DFT code and UppASD 6.0.2", "known_error": "Our tests had too few crystals with such spins to give its error."}, "notes": ["These values belong to the calculated collinear order, which may well not be the real one, and another order would have others.", "The couplings are from the energies of collinear orders, with the relaxed crystal held. 12 runs were made, in cells of up to 24 atoms. The k-meshes have 40 to 80 points.", "The Curie–Weiss temperature is much rougher than an ordering temperature, and can have the wrong sign where couplings compete.", "With the same couplings, quantum spins S would have mean-field and Curie–Weiss temperatures (S + 1)/S times as large as these classical ones.", "With a U the couplings and magnons may still be too strong. Classical spins order too low, which can hide that in the temperature.", "The remaining notes are on the crystal's structure and ground state.", "In our tests on UO₂, CeO₂ and CeF₃, the gap in r²SCAN+U was about 1 to 3 eV too narrow (against the measured gaps in Chen and Kaltsoyannis, J. Phys. Chem. C 126, 11426, 2022; Lukens et al., Chemical Science, 2023; and Itoh et al., Journal of Luminescence, 2009).", "r²SCAN+U can choose the wrong magnetic order, or give one to a crystal that really has none."], "caution": "Some of these results are doubtful; see the notes after them.", "values": {"neel_temperature_K": null}, "structure": {"cell": {"a": 10.246, "b": 14.973, "c": 7.297, "beta": 124.58}, "sites": [["Ba", "4e", 0, 0.1259, 0.25], ["Ce", "4e", 0, 0.5002, 0.25], ["I", "8f", 0.1169, 0.3211, 0.5955], ["Br", "8f", 0.2064, 0.0535, 0.7673]], "relaxed_in": "r²SCAN+U (U = 1 eV on Ce)", "starting_structure": "a calculated one, made by putting other elements into a structure from the Materials Project or the Crystallography Open Database and relaxing it with the learned potential PET-OMat"}, "ground_state": {"method": "r²SCAN+U", "program": "dft", "energy_above_hull_meV_per_atom": 2, "magnetic_order": "antiferromagnetic"}, "notes_on_the_results": {"notes": ["Because of the f moments of Ce, none of the figures below is given as a value.", "They are fitted to E = −Σ J e·e over pairs of unit vectors, so a positive J favours parallel spins. There are 4 couplings, out to 8.6 Å, which take in those of longer bonds. Of the couplings, 2 are too small to tell from none, and taken as none. The fit misses the energies by 0.97 meV per spin, where those energies span 28 meV per spin. So large a misfit could hide weak couplings that matter, so the results are rough. The spins are Ce 1.5 μB, by the orders' net moments. In this method it is a metal, whose couplings can reach much further than these cells show, so the fit is rougher than an insulator's. Spin–orbit coupling is left out, and the functional describes the f moments of Ce badly, so what follows may be far from the truth.", "The chief couplings in meV, each with the first atom's number of such neighbours and how their spins lie: Ce–Ce +12.4 (2 at 3.65 Å, half opposed), −7.1 (2 at 7.30 Å, opposed).", "All of one atom's couplings add up to: Ce +14.1 meV. In such a sum each counts as positive where it favours this order. In the model, parallel spins lie 1.7 meV per spin above this order, with the structure held.", "Cooled in UppASD, the model ends in a spiral or canted state, 2.7 meV per spin below this order. That gain is 27.9% of the cooled state's energy. In that state the Ce–Ce pairs at 3.65 Å that are opposed in this order have a mean cosine of +0.44, and the Ce–Ce pairs at 3.65 Å that are parallel in this order have a mean cosine of +0.44.", "In a classical Monte Carlo (UppASD) the cooled state orders at 1.9 K, against 75 K in mean field. That state isn't the collinear order that was calculated. Its couplings of over a twentieth of the strongest join the spins only into chains. The Monte Carlo's figure then rests on what little holds the order together, and on the shape of the sample that was simulated, so it isn't given as a value. Whether and where the real crystal orders would also depend on quantum fluctuations and on the anisotropy, which is left out. The Curie–Weiss temperature is +41 K.", "Its runs with parallel spins, which should all be in one state, have net moments from 1.4 to 1.6 μB per spin. So some of these couplings may be false.", "The remaining notes are on the crystal's structure and ground state.", "The ground state's band edges weren't searched for again with spin–orbit coupling, so its gap with that may be too wide."]}, "run_times": {"this_property": ["r²SCAN+U single point, 12 runs (spin-polarised): from 55 s (12 atoms, 80 k-points) to 6.5 min (24 atoms, 48 k-points) on 16 vCPUs, summing to 48 min.", "UppASD, classical Heisenberg Monte Carlo temperature scan with the model's ground state (4 spins and 8 couplings per cell, supercells of some thousands of spins): 58 s on 16 vCPUs (AMD EPYC).", "Together these used 13 vCPU-hours."]}}